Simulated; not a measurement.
{"material": "amorphous Fe₅₄Co₃₄Zr₁₂", "nominal_atomic_percent": {"Co": 34.0, "Fe": 54.0, "Zr": 12.0}, "how_its_cells_were_made": "The learned potential PET-OMat-S 1.0 cooled 4 melts of about 100 atoms (starting temperature 1600 to 1800 K) at 13 to 14 K/ps, with its pressure corrected to DFT's, to 45% of their starting temperature, and then to 300 K in a few ps. VASP, in r²SCAN at one k-point, with collinear spin from a ferromagnetic start, then relaxed each glass's atoms and volume at 0 K. So fast a quench leaves more disorder than a real glass has, and the composition may really crystallise or unmix.", "cell": "Number 2 of 4. One cell's values scatter about the glass's.", "atoms_in_the_cell": {"Co": 34, "Fe": 54, "Zr": 12}, "structure": {"method": "A learned potential's quench, relaxed in r²SCAN by VASP.", "cubic_cell_side_angstrom": 10.892, "positions_angstrom": {"Co": [[9.51, 8.3, 2.05], [8.11, 6.89, 8.08], [7.83, 9.81, 5.14], [3.66, 4.76, 3.08], [0.9, 10.02, 8.73], [10.32, 4.8, 4.44], [9.13, 9.05, 9.01], [7.5, 4.16, 7.83], [1.05, 3.18, 4.02], [4.78, 3.35, 1.76], [3.33, 10.39, 9.56], [0.13, 1.73, 8.35], [2.41, 0.99, 3.9], [1.46, 3.66, 7.57], [9.13, 4.43, 0.46], [6.8, 2.22, 3.0], [7.32, 9.17, 7.48], [10.88, 1.05, 4.44], [6.65, 7.78, 5.64], [0.71, 5.94, 7.03], [4.31, 10.31, 3.76], [8.19, 3.79, 5.11], [0.34, 6.8, 0.18], [1.92, 2.22, 5.88], [1.65, 5.39, 9.45], [7.62, 5.91, 1.79], [6.14, 0.65, 4.46], [0.55, 4.5, 0.56], [7.46, 0.16, 9.36], [5.27, 9.98, 8.47], [5.32, 4.66, 7.83], [8.19, 10.89, 2.91], [2.6, 7.33, 6.14], [6.09, 1.79, 0.38]], "Fe": [[6.36, 9.2, 3.39], [9.73, 0.39, 9.89], [10.56, 7.27, 8.68], [5.29, 3.77, 10.35], [4.05, 8.42, 2.15], [6.89, 0.52, 6.81], [6.27, 4.46, 3.57], [3.41, 3.6, 8.95], [10.0, 9.57, 4.41], [3.06, 5.54, 7.49], [10.73, 9.07, 10.71], [2.76, 10.69, 1.72], [8.48, 2.14, 7.56], [9.28, 5.59, 6.45], [4.65, 1.2, 2.35], [8.33, 9.79, 0.56], [9.22, 8.06, 6.39], [0.68, 8.64, 6.82], [8.44, 1.4, 4.98], [8.27, 1.36, 0.95], [10.37, 2.35, 0.16], [5.63, 6.78, 3.44], [2.66, 6.65, 0.79], [4.16, 2.7, 4.24], [2.25, 7.66, 8.94], [2.9, 6.84, 3.55], [6.64, 7.91, 1.25], [1.33, 0.59, 10.53], [4.5, 5.52, 5.36], [8.93, 7.28, 10.77], [1.43, 2.94, 9.93], [2.24, 8.98, 0.21], [3.04, 4.3, 0.45], [6.92, 8.55, 9.72], [1.02, 8.08, 2.13], [4.58, 8.0, 10.49], [3.62, 1.7, 10.72], [4.06, 5.85, 9.75], [2.08, 4.83, 5.26], [3.83, 3.3, 6.6], [10.01, 5.92, 2.13], [6.8, 5.5, 6.0], [2.53, 1.31, 8.23], [3.93, 0.79, 6.02], [4.34, 8.14, 4.88], [5.03, 5.84, 1.29], [6.21, 2.77, 5.84], [7.89, 2.81, 9.87], [10.38, 2.94, 6.08], [1.36, 5.19, 2.63], [1.27, 0.11, 6.39], [5.42, 9.82, 6.0], [7.06, 3.79, 1.21], [3.11, 9.54, 7.19]], "Zr": [[0.34, 7.03, 4.58], [8.29, 6.84, 4.02], [10.0, 4.48, 8.9], [5.48, 10.3, 0.53], [9.49, 3.08, 2.81], [1.91, 2.42, 1.83], [5.44, 1.81, 8.5], [10.75, 10.86, 1.96], [5.11, 7.42, 7.69], [1.97, 9.47, 4.32], [9.6, 10.73, 7.02], [6.89, 5.76, 10.04]]}}, "density": {"method": "The volume that VASP's r²SCAN gave after the learned potential's quench.", "known_error": "Against 31 measured amorphous metals it was 3% high on average, and its root-mean-square error in a change was 9%.", "g_per_cm3": 7.86}}